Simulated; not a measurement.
{"pair": "He–Tc", "atomic_numbers": [2, 43], "series": ["Short-range repulsion between He and another atom", "Short-range repulsion between Tc and another atom"], "about": "The energy of two neutral atoms as they're pushed together, over that of the separate atoms in the same method. It sets how an ion scatters and slows in plasma etching, sputtering and implantation. Each value is that of the lowest electronic state found with the nuclei at rest. A real collision can be too fast to stay in that state, and can eject electrons, and in a solid the neighbours change the last few eV.", "method": "All-electron calculations in PySCF, spin-unrestricted, with scalar relativity (spin-free X2C), Gaussian nuclei, density fitting and no spin–orbit coupling. The basis is Dyall's uncontracted all-electron triple-zeta one, to which we added even-tempered diffuse functions, and d and f functions in its gaps. It has no counterpoise correction. Of the functionals, r²SCAN is the main one, and only ωB97M-V has a term for dispersion.", "search": "At each distance r²SCAN searched the spins and the numbers of filled σ, π, δ and φ orbitals, in the like double-zeta basis, with real orbitals and the symmetry C2v. It moved one electron at a time, tried the neighbouring distances' configurations and orbitals, and tried opposite spins on the two atoms. The other methods ranked up to twelve of its configurations within 2 eV of its lowest, in that basis. Its own lowest few and each of theirs were then run in the triple-zeta basis, where each method gives its lowest. They all start from r²SCAN's orbitals, so they can miss a state that it puts higher or lacks, as where Hartree–Fock would part the two spins further, or slide into another of the same symmetry. No solution's stability was tested, so one may be a saddle point, and too high. For each free atom, up to eight within 2 eV were run in every method. A d-block atom was also run from every high-spin filling of its s and d orbitals, and of their hybrids. Under about 100 eV, Hartree–Fock then made a like search of its own for the pair, and gives the lower of its two results. MP2 and CCSD(T) weren't run on that search's states. Since r²SCAN doesn't keep Tc's d⁵s², every method, with MP2 and CCSD(T), was also run under about 15 eV from the free atoms' Hartree–Fock orbitals, with Tc in that state and any spins opposed, and gives its lowest result.", "correlated_methods": "CCSD(T) is unrestricted MP2 in the triple-zeta basis, plus the difference between CCSD(T) and MP2 in the double-zeta one, without its highest empty orbitals. For the pair it's the lowest over the configurations that are lowest in r²SCAN, ωB97M-V or MP2. A run with an amplitude over 0.6 has broken down, and isn't counted, for the pair or for an atom. CCSD(T) also needs the same Hartree–Fock determinant in both bases. So under 100 eV it isn't given where a jump in the difference between their MP2 correlation energies suggests otherwise, as at about 0.2% of points. MP2 and CCSD(T) correlate the outer 35 of the 45 electrons, and are given only at distances where a gap still lies between those and the rest. In MP2 tests of four heavy pairs that freeze shallow shells, that raised the repulsion by up to 4% at 20 to 110 eV, and by up to 16% at a few eV.", "formulas": "ZBL, Kr–C and Molière aren't calculations of this pair. They're the general screened Coulomb formulas that simulators of sputtering and implantation use, with the last two on Firsov's screening length, as in SDTrimSP's manual (Mutzke et al., report IPP 2019-02).", "numerical_checks": "A sample of 89 pairs was searched again, about twice as widely. Atoms with open d shells are the hardest to search, and there is one such atom in 39 of those pairs, and two in 14. Of the sample's 1845 distances, the second search was over 0.05 eV lower at 5 (at worst by 0.08 eV, for Mg–La at 2.2 Å, or 4% of its energy of 2.11 eV), and the first at 4 (at worst by 0.12 eV, for Br–Zr at 2 Å, or 7.1% of its energy of -1.67 eV). At 24 test geometries of 12 pairs, a much finer grid, exact integrals on the same density, and dropping fewer nearly dependent functions each moved r²SCAN's repulsion by at most 0.004 eV, and at most 0.7%.", "lab_check": "This sort of pair hasn't been checked against measurements, which we have only for pairs of noble gases. Pairs of noble gases missed our check against 26 curves of 14 pairs, which were fitted to the scattering of fast beams between 1954 and 1974, and mostly come from one review (Leonas, Sov. Phys. Usp. 15, 266 (1973)). At the middles of those curves, from 0.4 to 78 eV, r²SCAN's closest approach is off by a mean 5.4% (the mark was 5%, the signed mean is +3.7% and the worst 13%), CCSD(T)'s by 5.4% and the ZBL formula's by 9.7%. In its changes between pairs, of a mean 0.61 Å, r²SCAN is off by 21% (the mark was a third), with the right sign in 219 of the 222 over 0.1 Å.", "doubts": ["Some of these results are doubtful; see the notes after them."], "free_atoms_in_r²SCAN": {"He": {"spin": 0, "highest_filled_level_eV": -16.54}, "Tc": {"spin": 5, "highest_filled_level_eV": -3.62}}, "energies_eV": [{"distance_Å": 0.07, "r²SCAN": 10161.3, "LDA": 10159.0, "PBE0": 10160.2, "ωB97M-V": 10160.5, "Hartree–Fock": 10164.1, "MP2": 10160.8, "CCSD(T)": 10161.6, "ZBL": 10514.9, "Kr–C": 10486.0, "Molière": 9984.7}, {"distance_Å": 0.1, "r²SCAN": 5925.3, "LDA": 5922.6, "PBE0": 5924.1, "ωB97M-V": 5924.7, "Hartree–Fock": 5928.0, "MP2": 5924.7, "CCSD(T)": 5925.2, "ZBL": 6149.6, "Kr–C": 6087.6, "Molière": 5815.2}, {"distance_Å": 0.125, "r²SCAN": 4096.7, "LDA": 4094.2, "PBE0": 4095.5, "ωB97M-V": 4096.1, "Hartree–Fock": 4099.2, "MP2": 4095.9, "CCSD(T)": 4096.4, "ZBL": 4283.6, "Kr–C": 4220.9, "Molière": 4039.6}, {"distance_Å": 0.15, "r²SCAN": 2967.5, "LDA": 2965.3, "PBE0": 2966.6, "ωB97M-V": 2967.0, "Hartree–Fock": 2970.0, "MP2": 2966.7, "CCSD(T)": 2967.2, "ZBL": 3131.6, "Kr–C": 3077.8, "Molière": 2950.0}, {"distance_Å": 0.2, "r²SCAN": 1733.2, "LDA": 1730.9, "PBE0": 1732.3, "ωB97M-V": 1732.7, "Hartree–Fock": 1736.0, "MP2": 1732.5, "CCSD(T)": 1733.0, "ZBL": 1837.5, "Kr–C": 1807.0, "Molière": 1740.9}, {"distance_Å": 0.25, "r²SCAN": 1125.7, "LDA": 1123.0, "PBE0": 1124.9, "ωB97M-V": 1125.3, "Hartree–Fock": 1129.0, "MP2": 1125.2, "CCSD(T)": 1125.8, "ZBL": 1168.9, "Kr–C": 1156.1, "Molière": 1126.9}, {"distance_Å": 0.3, "r²SCAN": 777.1, "LDA": 774.1, "PBE0": 776.3, "ωB97M-V": 776.8, "Hartree–Fock": 780.8, "MP2": 776.8, "CCSD(T)": 777.4, "ZBL": 784.6, "Kr–C": 782.0, "Molière": 777.0}, {"distance_Å": 0.35, "r²SCAN": 550.1, "LDA": 547.4, "PBE0": 549.5, "ωB97M-V": 549.9, "Hartree–Fock": 553.7, "MP2": 550.0, "CCSD(T)": 550.5, "ZBL": 547.8, "Kr–C": 550.0, "Molière": 560.7}, {"distance_Å": 0.4, "r²SCAN": 394.2, "LDA": 391.8, "PBE0": 393.6, "ωB97M-V": 393.8, "Hartree–Fock": 397.3, "MP2": 394.0, "CCSD(T)": 394.5, "ZBL": 394.3, "Kr–C": 398.3, "Molière": 418.5}, {"distance_Å": 0.45, "r²SCAN": 285.7, "LDA": 283.6, "PBE0": 285.1, "ωB97M-V": 285.3, "Hartree–Fock": 288.5, "MP2": 285.5, "CCSD(T)": 285.9, "ZBL": 290.9, "Kr–C": 295.2, "Molière": 320.2}, {"distance_Å": 0.5, "r²SCAN": 209.8, "LDA": 207.9, "PBE0": 209.3, "ωB97M-V": 209.4, "Hartree–Fock": 212.4, "MP2": 209.6, "CCSD(T)": 210.0, "ZBL": 219.1, "Kr–C": 222.9, "Molière": 249.8}, {"distance_Å": 0.6, "r²SCAN": 118.1, "LDA": 116.3, "PBE0": 117.6, "ωB97M-V": 117.8, "Hartree–Fock": 120.5, "MP2": 117.9, "CCSD(T)": 118.3, "ZBL": 130.5, "Kr–C": 133.0, "Molière": 158.4}, {"distance_Å": 0.7, "r²SCAN": 70.04, "LDA": 68.28, "PBE0": 69.55, "ωB97M-V": 69.86, "Hartree–Fock": 72.54, "MP2": 69.96, "CCSD(T)": 70.36, "ZBL": 81.79, "Kr–C": 83.21, "Molière": 104.3}, {"distance_Å": 0.8, "r²SCAN": 43.07, "LDA": 41.34, "PBE0": 42.65, "ωB97M-V": 43.02, "Hartree–Fock": 45.72, "MP2": 43.1, "CCSD(T)": 43.52, "ZBL": 53.24, "Kr–C": 54.03, "Molière": 70.39}, {"distance_Å": 0.9, "r²SCAN": 26.97, "LDA": 25.29, "PBE0": 26.58, "ωB97M-V": 26.97, "Hartree–Fock": 29.64, "MP2": 27.06, "CCSD(T)": 27.46, "ZBL": 35.69, "Kr–C": 36.14, "Molière": 48.37}, {"distance_Å": 1.0, "r²SCAN": 16.97, "LDA": 15.37, "PBE0": 16.61, "ωB97M-V": 16.97, "Hartree–Fock": 19.53, "MP2": 17.1, "CCSD(T)": 17.45, "ZBL": 24.49, "Kr–C": 24.74, "Molière": 33.69}, {"distance_Å": 1.1, "r²SCAN": 10.7, "LDA": 9.209, "PBE0": 10.37, "ωB97M-V": 10.67, "Hartree–Fock": 13.09, "MP2": 10.87, "CCSD(T)": 11.16, "ZBL": 17.14, "Kr–C": 17.26, "Molière": 23.71}, {"distance_Å": 1.2, "r²SCAN": 6.81, "LDA": 5.431, "PBE0": 6.502, "ωB97M-V": 6.75, "Hartree–Fock": 9.034, "MP2": 7.015, "CCSD(T)": 7.235, "ZBL": 12.18, "Kr–C": 12.23, "Molière": 16.83}, {"distance_Å": 1.3, "r²SCAN": 4.455, "LDA": 3.182, "PBE0": 4.163, "ωB97M-V": 4.356, "Hartree–Fock": 6.528, "MP2": 4.698, "CCSD(T)": 4.856, "ZBL": 8.787, "Kr–C": 8.767, "Molière": 12.03}, {"distance_Å": 1.4, "r²SCAN": 3.078, "LDA": 1.904, "PBE0": 2.797, "ωB97M-V": 2.939, "Hartree–Fock": 4.661, "MP2": 3.365, "CCSD(T)": 3.464, "ZBL": 6.419, "Kr–C": 6.349, "Molière": 8.653}, {"distance_Å": 1.5, "r²SCAN": 2.31, "LDA": 1.23, "PBE0": 2.039, "ωB97M-V": 2.134, "Hartree–Fock": 3.407, "MP2": 2.646, "CCSD(T)": 2.69, "ZBL": 4.744, "Kr–C": 4.635, "Molière": 6.255}, {"distance_Å": 1.6, "r²SCAN": 1.743, "LDA": 0.921, "PBE0": 1.618, "ωB97M-V": 1.705, "Hartree–Fock": 2.596, "MP2": 2.083, "CCSD(T)": 2.177, "ZBL": 3.543, "Kr–C": 3.407, "Molière": 4.541}, {"distance_Å": 1.8, "r²SCAN": 0.943, "LDA": 0.572, "PBE0": 0.831, "ωB97M-V": 1.103, "Hartree–Fock": 1.589, "MP2": 1.307, "CCSD(T)": 1.267, "ZBL": 2.036, "Kr–C": 1.87, "Molière": 2.422}, {"distance_Å": 2.0, "r²SCAN": 0.557, "LDA": 0.312, "PBE0": 0.482, "ωB97M-V": 0.692, "Hartree–Fock": 1.053, "MP2": 0.864, "CCSD(T)": 0.826, "ZBL": 1.211, "Kr–C": 1.043, "Molière": 1.307}, {"distance_Å": 2.2, "r²SCAN": 0.333, "LDA": 0.16, "PBE0": 0.304, "ωB97M-V": 0.481, "Hartree–Fock": 0.723, "MP2": 0.587, "CCSD(T)": 0.564, "ZBL": 0.743, "Kr–C": 0.589, "Molière": 0.713}, {"distance_Å": 2.4, "r²SCAN": 0.206, "LDA": 0.077, "PBE0": 0.201, "ωB97M-V": 0.343, "Hartree–Fock": 0.496, "MP2": 0.393, "CCSD(T)": 0.382, "ZBL": 0.468, "Kr–C": 0.336, "Molière": 0.392}, {"distance_Å": 2.6, "r²SCAN": 0.129, "LDA": 0.032, "PBE0": 0.129, "ωB97M-V": 0.229, "Hartree–Fock": 0.337, "MP2": 0.258, "CCSD(T)": 0.252, "ZBL": 0.301, "Kr–C": 0.193, "Molière": 0.217}], "closest_approach": {"about": "The turning point of a head-on collision with that energy in the centre-of-mass frame, by interpolating each method's energies.", "values": [{"energy_eV": 1, "distance_Å": {"r²SCAN": 1.78, "LDA": 1.569, "PBE0": 1.743, "ωB97M-V": 1.842, "Hartree–Fock": 2.027, "MP2": 1.927, "CCSD(T)": 1.907, "ZBL": 2.077, "Kr–C": 2.015, "Molière": 2.088}, "formulas'_errors_in_%_of_r²SCAN's_distance": {"ZBL": 16.7, "Kr–C": 13.2, "Molière": 17.3}, "of_the_methods_but_Hartree–Fock": {"spread_in_%_of_r²SCAN's_distance": 20.1, "against_ZBL": "all stop the atoms closer together"}}, {"energy_eV": 3, "distance_Å": {"r²SCAN": 1.408, "LDA": 1.311, "PBE0": 1.381, "ωB97M-V": 1.394, "Hartree–Fock": 1.545, "MP2": 1.446, "CCSD(T)": 1.454, "ZBL": 1.659, "Kr–C": 1.642, "Molière": 1.731}, "formulas'_errors_in_%_of_r²SCAN's_distance": {"ZBL": 17.8, "Kr–C": 16.6, "Molière": 23.0}, "of_the_methods_but_Hartree–Fock": {"spread_in_%_of_r²SCAN's_distance": 10.1, "against_ZBL": "all stop the atoms closer together"}}, {"energy_eV": 10, "distance_Å": {"r²SCAN": 1.115, "LDA": 1.084, "PBE0": 1.108, "ωB97M-V": 1.114, "Hartree–Fock": 1.171, "MP2": 1.119, "CCSD(T)": 1.125, "ZBL": 1.26, "Kr–C": 1.26, "Molière": 1.356}, "formulas'_errors_in_%_of_r²SCAN's_distance": {"ZBL": 13.0, "Kr–C": 13.0, "Molière": 21.6}, "of_the_methods_but_Hartree–Fock": {"spread_in_%_of_r²SCAN's_distance": 3.7, "against_ZBL": "all stop the atoms closer together"}}, {"energy_eV": 30, "distance_Å": {"r²SCAN": 0.877, "LDA": 0.865, "PBE0": 0.874, "ωB97M-V": 0.877, "Hartree–Fock": 0.897, "MP2": 0.878, "CCSD(T)": 0.881, "ZBL": 0.945, "Kr–C": 0.948, "Molière": 1.033}, "formulas'_errors_in_%_of_r²SCAN's_distance": {"ZBL": 7.8, "Kr–C": 8.1, "Molière": 17.7}, "of_the_methods_but_Hartree–Fock": {"spread_in_%_of_r²SCAN's_distance": 1.8, "against_ZBL": "all stop the atoms closer together"}}, {"energy_eV": 100, "distance_Å": {"r²SCAN": 0.631, "LDA": 0.628, "PBE0": 0.63, "ωB97M-V": 0.63, "Hartree–Fock": 0.636, "MP2": 0.631, "CCSD(T)": 0.631, "ZBL": 0.656, "Kr–C": 0.66, "Molière": 0.71}, "formulas'_errors_in_%_of_r²SCAN's_distance": {"ZBL": 3.9, "Kr–C": 4.6, "Molière": 12.6}, "of_the_methods_but_Hartree–Fock": {"spread_in_%_of_r²SCAN's_distance": 0.6, "against_ZBL": "all stop the atoms closer together"}}, {"energy_eV": 300, "distance_Å": {"r²SCAN": 0.4423, "LDA": 0.4412, "PBE0": 0.442, "ωB97M-V": 0.4421, "Hartree–Fock": 0.4438, "MP2": 0.4421, "CCSD(T)": 0.4424, "ZBL": 0.4448, "Kr–C": 0.4472, "Molière": 0.4628}, "formulas'_errors_in_%_of_r²SCAN's_distance": {"ZBL": 0.6, "Kr–C": 1.1, "Molière": 4.6}, "of_the_methods_but_Hartree–Fock": {"spread_in_%_of_r²SCAN's_distance": 0.3, "against_ZBL": "all stop the atoms closer together"}}, {"energy_eV": 1000, "distance_Å": {"r²SCAN": 0.2653, "LDA": 0.265, "PBE0": 0.2652, "ωB97M-V": 0.2653, "Hartree–Fock": 0.2658, "MP2": 0.2653, "CCSD(T)": 0.2654, "ZBL": 0.2689, "Kr–C": 0.2679, "Molière": 0.2653}, "formulas'_errors_in_%_of_r²SCAN's_distance": {"ZBL": 1.3, "Kr–C": 1.0, "Molière": 0.0}, "of_the_methods_but_Hartree–Fock": {"spread_in_%_of_r²SCAN's_distance": 0.2, "against_ZBL": "all stop the atoms closer together"}}, {"energy_eV": 3000, "distance_Å": {"r²SCAN": 0.1491, "LDA": 0.149, "PBE0": 0.1491, "ωB97M-V": 0.1491, "Hartree–Fock": 0.1492, "MP2": 0.1491, "CCSD(T)": 0.1491, "ZBL": 0.1537, "Kr–C": 0.1522, "Molière": 0.1486}, "formulas'_errors_in_%_of_r²SCAN's_distance": {"ZBL": 3.1, "Kr–C": 2.1, "Molière": -0.4}, "of_the_methods_but_Hartree–Fock": {"spread_in_%_of_r²SCAN's_distance": 0.0, "against_ZBL": "all stop the atoms closer together"}}]}, "momentum_transfer_cross_section": {"about": "The classical scattering integral of 1 − cos θ over the impact area, at that energy in the centre-of-mass frame, by our own quadrature. A calculated curve counts only where it's positive, so the pair's attraction is left out. The nuclear stopping is the energy that the moving atom loses to one at rest, integrated over the impact area, and so is that area times half its loss in a head-on collision. It's for the elements' mean masses, and leaves out electronic stopping.", "values": [{"energy_eV": 100, "area_Å²": {"r²SCAN": 1.56, "LDA": 1.54, "PBE0": 1.55, "ωB97M-V": 1.55, "Hartree–Fock": 1.59, "MP2": 1.55, "CCSD(T)": 1.56, "ZBL": 1.73, "Kr–C": 1.74, "Molière": 2.06}, "formulas'_errors_in_%_of_r²SCAN's_area": {"ZBL": 10.9, "Kr–C": 12.1, "Molière": 32.3}, "nuclear_stopping": {"He on Tc": {"energy_in_the_laboratory_eV": 104, "eV_Å²": {"r²SCAN": 12.2, "ZBL": 13.6}}, "Tc on He": {"energy_in_the_laboratory_eV": 2546, "eV_Å²": {"r²SCAN": 299.0, "ZBL": 332.0}}}}, {"energy_eV": 300, "area_Å²": {"r²SCAN": 0.802, "LDA": 0.798, "PBE0": 0.801, "ωB97M-V": 0.801, "Hartree–Fock": 0.808, "MP2": 0.801, "CCSD(T)": 0.802, "ZBL": 0.834, "Kr–C": 0.845, "Molière": 0.946}, "formulas'_errors_in_%_of_r²SCAN's_area": {"ZBL": 4.0, "Kr–C": 5.4, "Molière": 18.0}, "nuclear_stopping": {"He on Tc": {"energy_in_the_laboratory_eV": 312, "eV_Å²": {"r²SCAN": 18.9, "ZBL": 19.7}}, "Tc on He": {"energy_in_the_laboratory_eV": 7638, "eV_Å²": {"r²SCAN": 462.0, "ZBL": 481.0}}}}, {"energy_eV": 1000, "area_Å²": {"r²SCAN": 0.328, "LDA": 0.327, "PBE0": 0.328, "ωB97M-V": 0.328, "Hartree–Fock": 0.329, "MP2": 0.328, "CCSD(T)": 0.328, "ZBL": 0.33, "Kr–C": 0.33, "Molière": 0.338}, "formulas'_errors_in_%_of_r²SCAN's_area": {"ZBL": 0.4, "Kr–C": 0.7, "Molière": 2.9}, "nuclear_stopping": {"He on Tc": {"energy_in_the_laboratory_eV": 1041, "eV_Å²": {"r²SCAN": 25.8, "ZBL": 25.9}}, "Tc on He": {"energy_in_the_laboratory_eV": 25461, "eV_Å²": {"r²SCAN": 631.0, "ZBL": 633.0}}}}, {"energy_eV": 3000, "area_Å²": {"r²SCAN": 0.115, "LDA": 0.115, "PBE0": 0.115, "ωB97M-V": 0.115, "Hartree–Fock": 0.115, "MP2": 0.115, "CCSD(T)": 0.115, "ZBL": 0.12, "Kr–C": 0.118, "Molière": 0.115}, "formulas'_errors_in_%_of_r²SCAN's_area": {"ZBL": 4.6, "Kr–C": 3.2, "Molière": 0.2}, "nuclear_stopping": {"He on Tc": {"energy_in_the_laboratory_eV": 3123, "eV_Å²": {"r²SCAN": 27.0, "ZBL": 28.3}}, "Tc on He": {"energy_in_the_laboratory_eV": 76383, "eV_Å²": {"r²SCAN": 662.0, "ZBL": 692.0}}}}]}, "electronic_states": {"about": "In r²SCAN. The screening is the energy as a share of the bare nuclei's repulsion. The spin is the excess of electrons with one spin over those with the other, or 2S. Where S² is well over S(S + 1), the determinant mixes several spin states, and its spin needn't be the true ground state's. Other methods' spins are given where their lowest configuration's differs. A dipole is positive if the second atom's end is. The next configuration's energy is over the lowest's, and is given only where one that was run lies within 1 eV. It has to differ in its numbers of σ, π, δ or φ electrons, or of doubly filled orbitals.", "values": [{"distance_Å": 0.07, "screening": 0.574, "electrons": "18 σ, 20 π, 7 δ", "spin": 1, "S²": 0.77, "highest_filled_level_eV": -3.03, "dipole_D": -0.84, "spin_in_other_methods": {"PBE0": 3, "Hartree–Fock": 3}, "next_configuration_eV": 0.04, "starts_tried": 20}, {"distance_Å": 0.1, "screening": 0.478, "electrons": "19 σ, 20 π, 6 δ", "spin": 3, "S²": 3.75, "highest_filled_level_eV": -4.5, "dipole_D": 0.3, "spin_in_other_methods": {"ωB97M-V": 1}, "next_configuration_eV": 0.19, "starts_tried": 22}, {"distance_Å": 0.125, "screening": 0.414, "electrons": "19 σ, 20 π, 6 δ", "spin": 3, "S²": 3.75, "highest_filled_level_eV": -4.51, "dipole_D": 0.32, "next_configuration_eV": 0.25, "starts_tried": 22}, {"distance_Å": 0.15, "screening": 0.359, "electrons": "19 σ, 20 π, 6 δ", "spin": 3, "S²": 3.75, "highest_filled_level_eV": -4.53, "dipole_D": 0.34, "next_configuration_eV": 0.23, "starts_tried": 20}, {"distance_Å": 0.2, "screening": 0.28, "electrons": "19 σ, 20 π, 6 δ", "spin": 3, "S²": 3.75, "highest_filled_level_eV": -4.58, "dipole_D": 0.37, "next_configuration_eV": 0.23, "starts_tried": 19}, {"distance_Å": 0.25, "screening": 0.227, "electrons": "19 σ, 20 π, 6 δ", "spin": 3, "S²": 3.75, "highest_filled_level_eV": -4.6, "dipole_D": 0.42, "next_configuration_eV": 0.43, "starts_tried": 19}, {"distance_Å": 0.3, "screening": 0.188, "electrons": "19 σ, 20 π, 6 δ", "spin": 3, "S²": 3.75, "highest_filled_level_eV": -4.61, "dipole_D": 0.51, "next_configuration_eV": 0.86, "starts_tried": 18}, {"distance_Å": 0.35, "screening": 0.155, "electrons": "19 σ, 20 π, 6 δ", "spin": 3, "S²": 3.75, "highest_filled_level_eV": -4.63, "dipole_D": 0.62, "starts_tried": 20}, {"distance_Å": 0.4, "screening": 0.127, "electrons": "19 σ, 20 π, 6 δ", "spin": 3, "S²": 3.75, "highest_filled_level_eV": -4.69, "dipole_D": 0.71, "starts_tried": 17}, {"distance_Å": 0.45, "screening": 0.104, "electrons": "19 σ, 20 π, 6 δ", "spin": 3, "S²": 3.75, "highest_filled_level_eV": -4.78, "dipole_D": 0.81, "starts_tried": 17}, {"distance_Å": 0.5, "screening": 0.0847, "electrons": "19 σ, 20 π, 6 δ", "spin": 3, "S²": 3.75, "highest_filled_level_eV": -4.68, "dipole_D": 0.9, "starts_tried": 17}, {"distance_Å": 0.6, "screening": 0.0572, "electrons": "19 σ, 20 π, 6 δ", "spin": 3, "S²": 3.76, "highest_filled_level_eV": -4.47, "dipole_D": 1.04, "starts_tried": 19}, {"distance_Å": 0.7, "screening": 0.0396, "electrons": "19 σ, 20 π, 6 δ", "spin": 3, "S²": 3.76, "highest_filled_level_eV": -4.44, "dipole_D": 1.13, "next_configuration_eV": 0.97, "starts_tried": 19}, {"distance_Å": 0.8, "screening": 0.0278, "electrons": "19 σ, 20 π, 6 δ", "spin": 3, "S²": 3.76, "highest_filled_level_eV": -4.5, "dipole_D": 1.12, "starts_tried": 16}, {"distance_Å": 0.9, "screening": 0.0196, "electrons": "19 σ, 20 π, 6 δ", "spin": 3, "S²": 3.76, "highest_filled_level_eV": -4.5, "dipole_D": 1.07, "starts_tried": 16}, {"distance_Å": 1.0, "screening": 0.0137, "electrons": "19 σ, 20 π, 6 δ", "spin": 3, "S²": 3.75, "highest_filled_level_eV": -4.25, "dipole_D": 1.0, "starts_tried": 16}, {"distance_Å": 1.1, "screening": 0.0095, "electrons": "19 σ, 20 π, 6 δ", "spin": 3, "S²": 3.75, "highest_filled_level_eV": -4.02, "dipole_D": 0.91, "next_configuration_eV": 0.81, "starts_tried": 16}, {"distance_Å": 1.2, "screening": 0.0066, "electrons": "19 σ, 20 π, 6 δ", "spin": 3, "S²": 3.75, "highest_filled_level_eV": -3.81, "dipole_D": 0.81, "next_configuration_eV": 0.65, "starts_tried": 16}, {"distance_Å": 1.3, "screening": 0.00468, "electrons": "19 σ, 20 π, 6 δ", "spin": 3, "S²": 3.75, "highest_filled_level_eV": -3.64, "dipole_D": 0.7, "next_configuration_eV": 0.51, "starts_tried": 16}, {"distance_Å": 1.4, "screening": 0.00348, "electrons": "19 σ, 20 π, 6 δ", "spin": 3, "S²": 3.75, "highest_filled_level_eV": -3.48, "dipole_D": 0.59, "spin_in_other_methods": {"Hartree–Fock": 5}, "next_configuration_eV": 0.4, "starts_tried": 17}, {"distance_Å": 1.5, "screening": 0.0028, "electrons": "19 σ, 20 π, 6 δ", "spin": 3, "S²": 3.75, "highest_filled_level_eV": -3.35, "dipole_D": 0.49, "spin_in_other_methods": {"Hartree–Fock": 5}, "next_configuration_eV": 0.19, "starts_tried": 20}, {"distance_Å": 1.6, "screening": 0.00225, "electrons": "20 σ, 19 π, 6 δ", "spin": 5, "S²": 8.76, "highest_filled_level_eV": -3.69, "dipole_D": -2.43, "spin_in_other_methods": {"LDA": 3, "ωB97M-V": 3}, "next_configuration_eV": 0.17, "starts_tried": 20}, {"distance_Å": 1.8, "screening": 0.00137, "electrons": "20 σ, 19 π, 6 δ", "spin": 5, "S²": 8.76, "highest_filled_level_eV": -3.35, "dipole_D": -1.99, "next_configuration_eV": 0.05, "starts_tried": 20}, {"distance_Å": 2.0, "screening": 0.000899, "electrons": "21 σ, 18 π, 6 δ", "spin": 5, "S²": 8.76, "highest_filled_level_eV": -3.53, "dipole_D": -1.76, "next_configuration_eV": 0.04, "starts_tried": 20}, {"distance_Å": 2.2, "screening": 0.000592, "electrons": "21 σ, 18 π, 6 δ", "spin": 5, "S²": 8.76, "highest_filled_level_eV": -3.48, "dipole_D": -1.39, "next_configuration_eV": 0.09, "starts_tried": 20}, {"distance_Å": 2.4, "screening": 0.0004, "electrons": "21 σ, 18 π, 6 δ", "spin": 5, "S²": 8.76, "highest_filled_level_eV": -3.48, "dipole_D": -1.05, "next_configuration_eV": 0.12, "starts_tried": 20}, {"distance_Å": 2.6, "screening": 0.00027, "electrons": "21 σ, 18 π, 6 δ", "spin": 5, "S²": 8.76, "highest_filled_level_eV": -3.5, "dipole_D": -0.78, "next_configuration_eV": 0.13, "starts_tried": 21}]}, "convergence_with_the_basis": [{"distance_Å": 0.15, "r²SCAN_eV": {"double_zeta": 2971.6, "triple_zeta": 2967.5, "quadruple_zeta": 2966.7}, "triple_over_quadruple_in_%": 0.0}, {"distance_Å": 0.45, "r²SCAN_eV": {"double_zeta": 286.6, "triple_zeta": 285.7, "quadruple_zeta": 285.2}, "triple_over_quadruple_in_%": 0.2}, {"distance_Å": 0.9, "r²SCAN_eV": {"double_zeta": 27.27, "triple_zeta": 26.97, "quadruple_zeta": 26.91}, "triple_over_quadruple_in_%": 0.2}, {"distance_Å": 1.4, "r²SCAN_eV": {"double_zeta": 3.107, "triple_zeta": 3.078, "quadruple_zeta": 3.075}, "triple_over_quadruple_in_%": 0.1}], "against_VASP": {"about": "How close VASP's PAW files can come. These are other runs than those above: r²SCAN without spin and with Fermi smearing of 0.3 eV, for the pair and its atoms, so that both codes treat spin and occupations alike. The values are free energies. VASP had its PBE-made files, a cubic box of 11 Å and the stated cutoff. Its error is against PySCF with all electrons, and includes those of its frozen cores, its overlapping spheres, its cutoff and its box, and that of PySCF's basis. The box's reached 3.5% in tests with Cs, at 3 eV. VASP's error is given as a percentage only where the all-electron repulsion is over 3 eV. A null is a run that didn't converge or finish, as VASP's may not where its spheres overlap far.", "values": [{"distance_Å": 0.5, "all_electrons_eV": 207.8, "VASP_eV": {"He and Tc at 400 eV": 133.0, "He and Tc_pv at 400 eV": 230.9, "He_GW and Tc_sv_GW at 900 eV": 228.3}, "error_in_%": {"He and Tc at 400 eV": -36.0, "He and Tc_pv at 400 eV": 11.1, "He_GW and Tc_sv_GW at 900 eV": 9.8}}, {"distance_Å": 0.6, "all_electrons_eV": 116.1, "VASP_eV": {"He and Tc at 400 eV": 82.16, "He and Tc_pv at 400 eV": 137.6, "He_GW and Tc_sv_GW at 900 eV": 128.6}, "error_in_%": {"He and Tc at 400 eV": -29.2, "He and Tc_pv at 400 eV": 18.6, "He_GW and Tc_sv_GW at 900 eV": 10.8}}, {"distance_Å": 0.7, "all_electrons_eV": 68.02, "VASP_eV": {"He and Tc at 400 eV": 50.6, "He and Tc_pv at 400 eV": 80.26, "He_GW and Tc_sv_GW at 900 eV": 75.08}, "error_in_%": {"He and Tc at 400 eV": -25.6, "He and Tc_pv at 400 eV": 18.0, "He_GW and Tc_sv_GW at 900 eV": 10.4}}, {"distance_Å": 0.8, "all_electrons_eV": 41.13, "VASP_eV": {"He and Tc at 400 eV": 30.72, "He and Tc_pv at 400 eV": 45.21, "He_GW and Tc_sv_GW at 900 eV": 44.35}, "error_in_%": {"He and Tc at 400 eV": -25.3, "He and Tc_pv at 400 eV": 9.9, "He_GW and Tc_sv_GW at 900 eV": 7.8}}, {"distance_Å": 0.9, "all_electrons_eV": 25.15, "VASP_eV": {"He and Tc at 400 eV": 18.41, "He and Tc_pv at 400 eV": 24.83, "He_GW and Tc_sv_GW at 900 eV": 26.24}, "error_in_%": {"He and Tc at 400 eV": -26.8, "He and Tc_pv at 400 eV": -1.3, "He_GW and Tc_sv_GW at 900 eV": 4.3}}, {"distance_Å": 1.0, "all_electrons_eV": 15.25, "VASP_eV": {"He and Tc at 400 eV": 11.06, "He and Tc_pv at 400 eV": 13.68, "He_GW and Tc_sv_GW at 900 eV": 15.55}, "error_in_%": {"He and Tc at 400 eV": -27.5, "He and Tc_pv at 400 eV": -10.3, "He_GW and Tc_sv_GW at 900 eV": 1.9}}, {"distance_Å": 1.1, "all_electrons_eV": 9.054, "VASP_eV": {"He and Tc at 400 eV": 6.794, "He and Tc_pv at 400 eV": 7.78, "He_GW and Tc_sv_GW at 900 eV": 9.133}, "error_in_%": {"He and Tc at 400 eV": -25.0, "He and Tc_pv at 400 eV": -14.1, "He_GW and Tc_sv_GW at 900 eV": 0.9}}, {"distance_Å": 1.2, "all_electrons_eV": 5.205, "VASP_eV": {"He and Tc at 400 eV": 4.251, "He and Tc_pv at 400 eV": 4.561, "He_GW and Tc_sv_GW at 900 eV": 5.245}, "error_in_%": {"He and Tc at 400 eV": -18.3, "He and Tc_pv at 400 eV": -12.4, "He_GW and Tc_sv_GW at 900 eV": 0.8}}, {"distance_Å": 1.3, "all_electrons_eV": 2.867, "VASP_eV": {"He and Tc at 400 eV": 2.618, "He and Tc_pv at 400 eV": 2.651, "He_GW and Tc_sv_GW at 900 eV": 2.898}}, {"distance_Å": 1.4, "all_electrons_eV": 1.492, "VASP_eV": {"He and Tc at 400 eV": 1.511, "He and Tc_pv at 400 eV": 1.453, "He_GW and Tc_sv_GW at 900 eV": 1.515}}, {"distance_Å": 1.5, "all_electrons_eV": 0.719, "VASP_eV": {"He and Tc at 400 eV": 0.785, "He and Tc_pv at 400 eV": 0.722, "He_GW and Tc_sv_GW at 900 eV": 0.734}}, {"distance_Å": 1.6, "all_electrons_eV": 0.311, "VASP_eV": {"He and Tc at 400 eV": 0.359, "He and Tc_pv at 400 eV": 0.318, "He_GW and Tc_sv_GW at 900 eV": 0.322}}]}, "notes_on_the_results": {"doubts": ["r²SCAN's lowest free Tc atom has a hybrid of s and dz², where Hartree–Fock's and CCSD(T)'s is d⁵s². So their curves end in unlike atoms, and r²SCAN's last few eV are less sure, as are the formulas' errors against them."]}, "run_times": ["a free atom's levels in PySCF, in r²SCAN and then Hartree–Fock, to choose its frozen core, 2 runs (1 atoms): 2 to 6 s each on 16 vCPUs (AMD EPYC).", "all-electron runs of a free atom in PySCF: a search of its configurations in r²SCAN, and then LDA, PBE0, ωB97M-V, Hartree–Fock, MP2 and CCSD(T), 2 runs (1 atoms): 6 to 315 s each on 16 vCPUs (AMD EPYC, Intel Xeon).", "all-electron runs of the pair at each distance in PySCF: a search of its configurations in r²SCAN, and then LDA, PBE0, ωB97M-V, Hartree–Fock, MP2 and CCSD(T) (2 atoms): 2,602 s on 32 vCPUs (AMD EPYC).", "a search of the pair's configurations, in all-electron Hartree–Fock in PySCF (2 atoms): 534 s on 16 vCPUs (AMD EPYC).", "all-electron runs of a free atom in PySCF, from each high-spin filling of its s and d orbitals: r²SCAN, LDA, PBE0, ωB97M-V, Hartree–Fock, MP2 and CCSD(T) (1 atoms): 857 s on 16 vCPUs (AMD EPYC).", "all-electron runs of the pair in PySCF, in each method, from its free atoms' Hartree–Fock orbitals (2 atoms): 946 s on 16 vCPUs (AMD EPYC).", "all-electron r²SCAN single points without spin in PySCF, of the pair and its atoms (2 atoms): 47 s on 16 vCPUs (AMD EPYC)."]}